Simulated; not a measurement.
{"formula": "MoO3", "space_group": "P2_1/m", "property": "point defect", "of": {"defect": "N on O's site", "site": ["O", "2e", 0.2275, 0.25, 0.4517]}, "method": {"name": "r²SCAN+rVV10 supercell at one k-point, searched from several starting structures in PBEsol, corrected for its size, and set against HSE06's band edges, with the energies of the states that are stable or nearly so from a larger supercell of 144 atoms", "program": "VASP 6.6.1, with our DFT code for the band edges and the permittivity, and pydefect 0.10.1 for the correction", "known_error": "Twenty-four acceptors' levels were 0.26 eV from measured ones on average, and mostly too deep; formation energies were 0.5 eV off for Schottky and Frenkel pairs, nearly all in halides, and a like calculation of neutral oxygen vacancies was 0.8 eV off; those tests had no larger supercell, with which 21 acceptors' error fell from 0.22 to 0.16 eV."}, "notes": ["The remaining notes are on the crystal's structure and ground state.", "The gap in r²SCAN+rVV10 is typically 20 to 30% too narrow, by our tests."], "caution": "Some of these results are doubtful; see the notes after them.", "values": {"host_band_gap_eV": 3.29, "stable_charges": [3, 1, -1], "further_charges_may_be_stable": true, "transition_levels": [{"charges": "+3/+1", "above_valence_band_eV": 1.67, "below_conduction_band_eV": 1.62}, {"charges": "+1/-1", "above_valence_band_eV": 2.08, "below_conduction_band_eV": 1.21}], "formation_energy_with_fermi_level_at_valence_band_top_eV": {"+3": -0.84, "+2": 0.86, "+1": 2.5, "-1": 6.66}, "formation_energy_with_fermi_level_in_mid_gap_eV": null, "growth_for_these_energies": {"chemical_potentials_from_elements_at_0_K_eV": {"N": -1.03, "O": -0.81}, "in_equilibrium_with": ["N₂ gas at 1000 K and 1 bar", "solid Mo₉O₂₆ from the Materials Project"]}}, "structure": {"cell": {"a": 3.906, "b": 3.677, "c": 7.076, "beta": 103.56}, "sites": [["Mo", "2e", 0.1672, 0.25, 0.2102], ["O", "2e", 0.2275, 0.25, 0.4517], ["O", "2e", 0.5961, 0.25, 0.1778], ["O", "2e", 0.9438, 0.25, 0.8674]], "relaxed_in": "r²SCAN+rVV10", "starting_structure": "a calculated one from the Materials Project"}, "ground_state": {"method": "r²SCAN+rVV10", "program": "our DFT code", "energy_above_hull_meV_per_atom": 24, "magnetic_order": "none"}, "notes_on_the_results": {"notes": ["Charges from +3 to −1 were calculated, in a supercell of 72 atoms whose images lie 9.6 Å apart. There, at one mean-value k-point, away from Γ, VASP relaxed 91 defect structures with PBEsol, and then, with r²SCAN+rVV10, the best at each charge that the defect held. A relaxation stops, often at its first step in the second functional, once it is predicted to gain under 4 meV more in the first or 8 meV in the second, and that gain is counted. One that runs out of steps may have up to 50 meV left. The size correction (after Kumagai and Oba) uses a static permittivity of 6 to 29 by axis. Each of three sites of O had its own search through the charges. The numbers here are for the site O1, on which the defect costs least in r²SCAN+rVV10, to within 0.05 eV, at a charge of +1.", "Aligned by the mean electrostatic potential, HSE06's valence-band top lies 0.65 eV below r²SCAN+rVV10's, and its conduction-band bottom 0.30 eV above r²SCAN+rVV10's, whose gap is 2.33 eV with the supercell's settings. Unless it is said below, a deep level stays put while those edges move, so its depth changes by that edge's shift.", "With r²SCAN+rVV10, VASP also relaxed the states that are stable or nearly so in a larger supercell, of 144 atoms whose images lie 12.2 Å apart, and corrected them likewise. That changed their energies by −0.54 eV at +3, −0.09 eV at +2, −0.05 eV at +1, −0.05 eV at 0 and +0.01 eV at −1. The results include those changes, while the structures and any other state's energy are the first cell's. Counting from the valence-band top, the first cell alone gave (+3/+2) at 1.24 eV; (+2/+1) at 1.60 eV; (+1/−1) at 2.05 eV. A still larger cell might move the formation energy by up to as much again, either way.", "The level (+3/+1) takes more than one electron at once, but there the charge +2 lies 0.02 eV higher, so near that a negative U isn't shown. The level (+1/−1) takes more than one electron at once (negative U), and there the charge 0 lies 0.33 eV higher with its electron self-trapped (and its self-interaction taken out).", "At a charge of −1, it has 1 Mo at 1.64 Å, where O had 1 Mo at 1.67 Å. At a charge of +1, it has 1 O at 1.27 Å and 1 Mo at 1.83 Å, where O had 1 Mo at 1.67 Å, and lies 0.8 Å off the site, and one O atom has moved 0.8 Å towards the defect's site. At a charge of +3, it has 1 O at 1.13 Å, where O had 1 Mo at 1.67 Å (of which 1 Mo is now 1.91 Å away), and one O atom has moved 2.3 Å towards the defect's site.", "By these energies the crystal can't form from O₂ at 1000 K and 1 bar (−1.10 eV for O), so the growth that needs the least of that gas is taken, whether or not it is the best.", "The levels on the other sites are only for information, and are from r²SCAN+rVV10's energies in the first supercell, counted from HSE06's valence-band top. On O3 it costs 0.42 eV more in mid-gap, and has (+3/+2) at 0.66 eV; (+2/0) at 1.48 eV; (0/−1) at 1.76 eV. On O2 it costs 0.11 eV more in mid-gap, and has (+3/+2) at 1.38 eV; (+2/+1) at 1.79 eV; (+1/0) at 1.88 eV; (0/−1) at 1.92 eV.", "These further numbers aren't settled. The distortion that traps the electron costs 0.65 eV, so that its light would peak at 1.75 eV.", "These numbers aren't settled, and are only for information. In mid-gap the formation energy came out at 4.09 eV.", "With the Fermi level at the valence-band top, the formation energy is 4.91 eV at a charge of 0. By these runs that charge is never stable.", "With the Fermi level less than 0.28 eV above the valence-band top its energy is below zero, so it would form until it had pushed the Fermi level back.", "No charge more positive than +3 was calculated, though it may reach one, so a level may be missing, and the formation energy too high. Only the nearest neighbours are listed, so longer bonds may be left out. An element's sites are numbered in the order in which the structure lists them. In such a compound of Mo, HSE06's gap may be too wide as well as too narrow, and the levels' depths err with it. The edges' error also passes into the formation energies of charged states, and of those with a shallow or localised carrier.", "The remaining notes are on the crystal's structure and ground state.", "The crystal lies 24 meV per atom above another structure of this formula, in space group P2_1/c."]}, "run_times": {"this_property": ["Our DFT code, r²SCAN single point, 2 runs (8 atoms): 6 s (90 k-points) and 10 s (384 k-points) on 4 vCPUs (AMD EPYC).", "Our DFT code, r²SCAN single point with band energies, 4 runs (8 atoms): from 7 s (90 k-points, bands at 32 k-points) to 10 s (192 k-points, bands at 4 k-points) on 4 vCPUs (AMD EPYC), summing to 33 s.", "Our DFT code, HSE06 single point with band energies (8 atoms, 90 k-points, bands at 7 k-points): 35 s on 16 vCPUs (AMD EPYC).", "Our DFT code, r²SCAN DFPT Γ-point phonons, permittivity and Born charges with their ground state (8 atoms, 90 k-points, further k-points of its own for the field's response): 23 s on 4 vCPUs (Intel Xeon 6975P-C).", "pydefect, finite-size charge corrections, 106 runs: 2 to 4 s each on 4 vCPUs (AMD EPYC), summing to 3.9 min.", "Its runs, timed or not, include those on the perfect crystal, and any on an element, but not those behind its hull of competing phases."]}}